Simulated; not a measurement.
{"formula": "Ag6TeSe2", "space_group": "C2/c", "property": "plasma frequency and Fermi velocity", "method": {"name": "r²SCAN", "program": "The DFT code and BoltzTraP2 26.3.1", "known_error": "In our tests on 28 metals, its plasma frequencies missed the measured ones by 13% in the median and were mostly too high, most of all in the magnets Fe and FeSn, at 1.7 and 2.6 times the measured."}, "notes": ["The remaining notes are on the crystal's structure and ground state.", "r²SCAN puts Cu's and Ag's filled d levels too high, so such a compound's gap is typically 0.6 to 1.1 eV too narrow, and can close."], "caution": "Some of these results are doubtful; see the notes after them.", "structure": {"cell": {"a": 12.793, "b": 8.09, "c": 9.051, "beta": 122.21}, "sites": [["Ag", "8f", 0.0753, 0.1896, 0.4921], ["Ag", "8f", 0.0807, 0.4269, 0.9542], ["Ag", "8f", 0.1831, 0.0838, 0.2789], ["Te", "4e", 0, 0.8715, 0.25], ["Se", "8f", 0.1734, 0.4044, 0.2946]], "relaxed_in": "r²SCAN", "starting_structure": "a calculated one from the Alexandria database"}, "values": {"plasma_frequency_eV": null, "rms_fermi_velocity_1e5_m_per_s": null, "resistivity_times_mean_free_path_1e-16_ohm_m2": null}, "ground_state": {"method": "r²SCAN", "program": "dft", "energy_above_hull_meV_per_atom": 39, "magnetic_order": "none"}, "notes_on_the_results": {"notes": ["The sums over the Fermi surface are at 300 K, without spin–orbit coupling. The plasma frequency is Drude's, unscreened. All electrons are taken to have one mean free path λ, which isn't calculated. Correlations that make electrons heavier are left out. The figures below failed a check, so they are only a guide, and aren't given as values.", "The plasma frequency is 0.75 eV along a, 0.33 along b and 0.24 normal to the ab plane, with a root mean square of 0.49. The root-mean-square velocity is 3.33 × 10⁵ m/s. On their own k-mesh, these sums have 0.019 states per eV and atom at the Fermi level.", "The resistivity times λ is 335 × 10⁻¹⁶ Ω m² along a, 1700 along b and 3400 normal to the ab plane, with a harmonic mean of 776. A product of over 999 isn't given as a value, since it is only rough, and the k-mesh's noise can make it far too low.", "With under 0.02 states per eV and atom at the Fermi level the sums are unsure, since the k-meshes may miss or misjudge such small pockets of carriers.", "A check of the slopes at some points suggests that the interpolation makes the plasma frequency about 3% too low."]}, "run_times": {"this_property": ["r²SCAN single point with band energies, 28 runs (18 atoms, 120 k-points): from 17 s (bands at 55 k-points) to 4.2 min (bands at 657 k-points) on 16 vCPUs, summing to 42 min.", "BoltzTraP2, band interpolation and Boltzmann transport, 5 runs (18 atoms, 4 bands): from 2 s (55 irreducible k-points) to 48 s (2,987 irreducible k-points) on 4 vCPUs (AMD EPYC), summing to 59 s.", "BoltzTraP2, band interpolation and Boltzmann transport (18 atoms, 4 bands, 8,539 irreducible k-points): 3.3 min on 32 vCPUs (Intel Xeon).", "Together these used 13 vCPU-hours."]}}